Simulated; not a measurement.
{"formula": "Ge4SeS3", "space_group": "P-1", "property": "a dopant's or impurity's charge states, levels and formation energy", "of": {"defect": "C on Ge's site", "site": ["Ge", "2i", 0.2426, 0.8629, 0.371]}, "series": ["Guests on Ge's site in Ge4SeS3 (P-1)", "C on Ge's site in different crystals"], "results": {"r²SCAN+rVV10": {"method": {"name": "r²SCAN+rVV10 supercell at one k-point, searched from several starting structures in PBEsol, corrected for its size, and set against HSE06's band edges, with the energies of the states that are stable or nearly so from a larger supercell of 144 atoms at four k-points", "program": "VASP 6.6.1 for the supercells and the alignment of the band edges, and our DFT code for the host's permittivities, gap in HSE06 and competing phases, with our own scripts for the search, the relaxations and the size correction", "known_error": "As it's run here, against 16 measured levels of s and p elements on a site (12 in Si or Ge), this method was 0.09 eV off on average, or 7% of the gap (34% at worst), where guessing mid-gap is 31% off. That passed our mark. It gave no value for 2 more. The tests of the method as it's run here weren't blind: the calculation, and our rules for which values count, were refined after results on those cases had been seen, though nothing was fitted to them. Formation energies were checked only for 8 interstitial 3d metals in Si, and were 0.43 eV (16%) from measured ones on average, and mostly too low.", "formation_energies": "They are VASP's, all raised by 0.07 eV, which is our DFT code's difference from it on single points at a charge of 0, each with its own elements. That is because VASP's PAW files here are lighter."}, "values": {"host_band_gap_in_HSE06_eV": 1.62, "stable_charges": [2, 1, 0, -1, -2], "transition_levels": [{"charges": "+2/+1", "above_valence_band_eV": 0.26, "below_conduction_band_eV": 1.36}, {"charges": "+1/0", "above_valence_band_eV": 0.73, "below_conduction_band_eV": 0.88}, {"charges": "0/-1", "above_valence_band_eV": 0.94, "below_conduction_band_eV": 0.68}, {"charges": "-1/-2", "above_valence_band_eV": 1.26, "below_conduction_band_eV": 0.36}], "formation_energy_with_fermi_level_at_valence_band_top_eV": {"+2": 2.96, "+1": 3.22, "0": 3.95, "-1": 4.89, "-2": 6.14}, "formation_energy_with_fermi_level_in_mid_gap_eV": 3.95, "growth_for_these_energies": {"favours_the_defect": "most", "chemical_potentials_from_elements_at_0_K_eV": {"C": 0.0, "Ge": 0.0}, "in_equilibrium_with": ["the phases into which the crystal would decompose, in its place", "elemental C", "elemental Ge"]}, "unpaired_electrons": {"+2": 0, "+1": 1, "0": 0, "-1": 1, "-2": 0}, "capture_of_a_carrier": {"check_of_the_relaxation_energy": {"method": "r²SCAN+rVV10 in VASP, on its own structures, corrected for each cell's size", "in_the_first_supercell_at_one_k_point_eV": 0.21, "in_144_atoms_with_four_k_points_eV": 0.28}, "doubt": "In r²SCAN+rVV10 a larger supercell with four k-points makes the relaxation energy 33% higher. Neither cell's value is known to be right. This capture's own is the first cell's, so it and the distance, Huang–Rhys factor, barrier and emission that go with it can't be trusted. The zero-phonon line doesn't depend on it.", "charge_before": 1, "captures": "electron", "zero_phonon_line_eV": 0.88, "relaxation_energy_eV": 0.21, "mean_phonon_energy_meV": 27, "huang_rhys_factor": null, "classical_barrier_to_nonradiative_capture_eV": null, "emission_peak_if_radiative_eV": null, "emission_width_at_300_K_eV": null}}, "bader_charges": {"method": "Bader's partition of r²SCAN+rVV10's density in our DFT code, on VASP's structures and spins, in units of e. They are usually much smaller than formal charges.", "by_the_cell's_charge": {"+2": {"guest": -0.56, "atom_that_it_replaces": 0.8, "nearest_neighbours": [{"element": "Se", "count": 1, "mean_charge": -0.06, "in_the_perfect_crystal": -0.68}, {"element": "S", "count": 2, "mean_charge": -0.11, "in_the_perfect_crystal": -0.86}]}, "+1": {"guest": -0.48, "atom_that_it_replaces": 0.8, "nearest_neighbours": [{"element": "Se", "count": 1, "mean_charge": -0.13, "in_the_perfect_crystal": -0.68}, {"element": "S", "count": 2, "mean_charge": -0.27, "in_the_perfect_crystal": -0.86}]}, "0": {"guest": -0.58, "atom_that_it_replaces": 0.8, "nearest_neighbours": [{"element": "Se", "count": 1, "mean_charge": -0.16, "in_the_perfect_crystal": -0.68}, {"element": "S", "count": 2, "mean_charge": -0.33, "in_the_perfect_crystal": -0.86}]}, "−1": {"guest": -0.68, "atom_that_it_replaces": 0.8, "nearest_neighbours": [{"element": "Ge", "count": 1, "mean_charge": 0.84, "in_the_perfect_crystal": 0.8}, {"element": "S", "count": 2, "mean_charge": -0.31, "in_the_perfect_crystal": -0.86}]}, "−2": {"guest": -0.77, "atom_that_it_replaces": 0.8, "nearest_neighbours": [{"element": "Ge", "count": 1, "mean_charge": 0.8, "in_the_perfect_crystal": 0.8}, {"element": "S", "count": 2, "mean_charge": -0.36, "in_the_perfect_crystal": -0.86}]}}}, "second_code": {"method": "Our DFT code repeated the stable states in r²SCAN+rVV10 as single points on VASP's structures and spins, with its own PAW files and its own energies of the elements. It then searched each for a lower electronic state, with the spin free and the atoms held. The structures, the band edges, any change in a larger supercell and any hydrogen-like estimate are taken from the first calculation, so those aren't checked.", "levels_above_valence_band": {"(+2/+1)": {"VASP_eV": 0.26, "dft_eV": 0.26, "difference_as_percent_of_the_gap": 0.2}, "(+1/0)": {"VASP_eV": 0.73, "dft_eV": 0.73, "difference_as_percent_of_the_gap": -0.2}, "(0/−1)": {"VASP_eV": 0.94, "dft_eV": 0.95, "difference_as_percent_of_the_gap": 0.8}, "(−1/−2)": {"VASP_eV": 1.26, "dft_eV": 1.26, "difference_as_percent_of_the_gap": 0.3}}, "formation_energy_from_the_elements_in_mid_gap": {"VASP_eV": 3.88, "dft_eV": 3.95, "difference_as_percent": 1.9}, "search_by_charge": {"+2": "It found no state more than 0.05 eV lower.", "+1": "It found no state more than 0.05 eV lower.", "0": "It found no state more than 0.05 eV lower.", "−1": "It found no state more than 0.05 eV lower.", "−2": "It found no state more than 0.05 eV lower."}}, "g0w0": {"method": "Our DFT code ran G₀W₀ from r²SCAN, without spin–orbit coupling, on the host's own cell, with a k-mesh of 3×3×2, and on the defect's closed shells, with the supercell's 64 sites and one k-point. A closed shell's quasiparticle gives the level with the atoms held, and our own code corrects that for the cell's size, taking its charge as a point. VASP's energy of the relaxation that follows is added where an electron leaves, and subtracted where one arrives. A level that takes several electrons at once is the mean of its steps. These levels weren't converged in the cell's size or checked against measurements, and a d or f level can depend strongly on the functional from which G₀W₀ starts.", "host's_gap_eV": 1.77, "levels": {"(+2/+1)": {"r²SCAN+rVV10's_level_as_percent_of_HSE06's_gap": 16, "G₀W₀'s_level_above_its_valence_band_eV": 0.43, "as_percent_of_its_gap": 24, "steps": [{"from_charge": 2, "to_charge": 1, "G₀W₀'s_level_with_the_atoms_held_eV": 0.78, "r²SCAN+rVV10's_relaxation_energy_eV": 0.4, "change_in_a_larger_supercell_eV": 0.05}]}, "(+1/0)": {"r²SCAN+rVV10's_level_as_percent_of_HSE06's_gap": 45, "G₀W₀'s_level_above_its_valence_band_eV": 0.86, "as_percent_of_its_gap": 49, "steps": [{"from_charge": 0, "to_charge": 1, "G₀W₀'s_level_with_the_atoms_held_eV": 0.69, "r²SCAN+rVV10's_relaxation_energy_eV": 0.24, "change_in_a_larger_supercell_eV": -0.07}]}, "(−1/−2)": {"r²SCAN+rVV10's_level_as_percent_of_HSE06's_gap": 78, "G₀W₀'s_level_above_its_valence_band_eV": 1.45, "as_percent_of_its_gap": 82, "steps": [{"from_charge": -2, "to_charge": -1, "G₀W₀'s_level_with_the_atoms_held_eV": 1.33, "r²SCAN+rVV10's_relaxation_energy_eV": 0.2, "change_in_a_larger_supercell_eV": -0.08}]}}}}, "HSE06": {"method": {"name": "HSE06 supercell at one k-point, with the atoms relaxed from where r²SCAN+rVV10 left them after a search in PBEsol, and corrected for its size, with r²SCAN+rVV10's changes of energy in a larger supercell of 144 atoms at four k-points", "program": "Our DFT code, after the semilocal runs in VASP 6.6.1, with our own scripts for the search, the relaxations and the size correction", "known_error": "As it's run here, against 18 measured levels of s and p elements on a site (13 in Si or Ge), this method was 0.08 eV off on average, or 9% of the gap (36% at worst), and mostly too high, where guessing mid-gap is 32% off. That passed our mark. The tests of the method as it's run here weren't blind: the calculation, and our rules for which values count, were refined after results on those cases had been seen, though nothing was fitted to them."}, "values": {"host_band_gap_eV": 1.64, "stable_charges": [2, 1, 0, -1, -2], "transition_levels": [{"charges": "+2/+1", "above_valence_band_eV": 0.31, "below_conduction_band_eV": 1.32}, {"charges": "+1/0", "above_valence_band_eV": 0.77, "below_conduction_band_eV": 0.86}, {"charges": "0/-1", "above_valence_band_eV": 1.05, "below_conduction_band_eV": 0.58}, {"charges": "-1/-2", "above_valence_band_eV": 1.34, "below_conduction_band_eV": 0.3}], "capture_of_a_carrier": {"check_of_the_relaxation_energy": {"method": "r²SCAN+rVV10 in VASP, on its own structures, corrected for each cell's size", "in_the_first_supercell_at_one_k_point_eV": 0.21, "in_144_atoms_with_four_k_points_eV": 0.28}, "doubt": "In r²SCAN+rVV10 a larger supercell with four k-points makes the relaxation energy 33% higher. Neither cell's value is known to be right. This capture's own is the first cell's, so it and the distance, Huang–Rhys factor, barrier and emission that go with it can't be trusted. The zero-phonon line doesn't depend on it.", "charge_before": 1, "captures": "electron", "zero_phonon_line_eV": 0.86, "relaxation_energy_eV": 0.23, "mean_phonon_energy_meV": 26, "huang_rhys_factor": null, "classical_barrier_to_nonradiative_capture_eV": null, "emission_peak_if_radiative_eV": null, "emission_width_at_300_K_eV": null}}}, "DD-RSH-CAM": {"method": {"name": "DD-RSH-CAM supercell at one k-point, with the atoms relaxed from where r²SCAN+rVV10 left them after a search in PBEsol, and corrected for its size, with r²SCAN+rVV10's changes of energy in a larger supercell of 144 atoms at four k-points", "program": "Our DFT code, after the semilocal runs in VASP 6.6.1, with our own scripts for the search, the relaxations and the size correction", "known_error": "As it's run here, against 16 measured levels of s and p elements on a site (13 in Si or Ge), this method was 0.10 eV off on average, or 10% of the gap (42% at worst), and mostly too high, where guessing mid-gap is 31% off. That passed our mark. It gave no value for 2 more. The tests of the method as it's run here weren't blind: the calculation, and our rules for which values count, were refined after results on those cases had been seen, though nothing was fitted to them."}, "values": {"host_band_gap_eV": 1.57, "stable_charges": [2, 1, 0, -1, -2], "transition_levels": [{"charges": "+2/+1", "above_valence_band_eV": 0.34, "below_conduction_band_eV": 1.24}, {"charges": "+1/0", "above_valence_band_eV": 0.77, "below_conduction_band_eV": 0.8}, {"charges": "0/-1", "above_valence_band_eV": 1.03, "below_conduction_band_eV": 0.54}, {"charges": "-1/-2", "above_valence_band_eV": 1.32, "below_conduction_band_eV": 0.25}], "capture_of_a_carrier": {"check_of_the_relaxation_energy": {"method": "r²SCAN+rVV10 in VASP, on its own structures, corrected for each cell's size", "in_the_first_supercell_at_one_k_point_eV": 0.21, "in_144_atoms_with_four_k_points_eV": 0.28}, "doubt": "In r²SCAN+rVV10 a larger supercell with four k-points makes the relaxation energy 33% higher. Neither cell's value is known to be right. This capture's own is the first cell's, so it and the distance, Huang–Rhys factor, barrier and emission that go with it can't be trusted. The zero-phonon line doesn't depend on it.", "charge_before": 1, "captures": "electron", "zero_phonon_line_eV": 0.8, "relaxation_energy_eV": 0.22, "mean_phonon_energy_meV": 24, "huang_rhys_factor": null, "classical_barrier_to_nonradiative_capture_eV": null, "emission_peak_if_radiative_eV": null, "emission_width_at_300_K_eV": null}}}}, "agreement": "The functionals r²SCAN+rVV10, HSE06 and DD-RSH-CAM agree that this defect can turn positive (a donor level) or negative (an acceptor level), and that it is stable at a charge of +2, +1, 0, −1 and −2. A level counts here however deep it is, and needn't dope the crystal. Of the levels that can be compared, (0/−1) differs most: r²SCAN+rVV10, HSE06 and DD-RSH-CAM put it 58%, 64% and 66% of the way up their gaps, and differ by 8% of the gap. These results aren't independent: the hybrids start from r²SCAN+rVV10's structures and spins, or from each other's, and try no other charge, and r²SCAN+rVV10 takes HSE06's band edges.", "formation_energy_from_the_elements_in_mid_gap": {"about": "The guest comes from its element at 0 K, and any atom that it replaces returns to its own, so no compound limits their chemical potentials. The Fermi level is in the middle of HSE06's gap, and each method has its own lowest charge there. The elements have r²SCAN's structures and magnetic orders in each method, but for weak moments and moves worth under 0.05 eV, and any change that r²SCAN found in a larger supercell is added in each. Unless it's noted otherwise, the r²SCAN and rev-vdW-DF2 values are VASP's, shifted by our DFT code's difference from it on single points in r²SCAN. The HSE06 value comes from the same code and supercells as its levels, with no dispersion forces. The rev-vdW-DF2 value comes from single points in VASP on r²SCAN's structures and spins, at each charge within 0.5 eV of the lowest in r²SCAN. HSE06's and rev-vdW-DF2's formation energies haven't been checked against measurements.", "r²SCAN+rVV10": {"program": "VASP, shifted towards our DFT code", "charge": 0, "energy_eV": 3.95}, "HSE06": {"program": "our DFT code", "charge": 0, "energy_eV": 3.89, "by_charge_with_fermi_level_at_valence_band_top_eV": {"+2": 2.81, "+1": 3.12, "0": 3.89, "−1": 4.95, "−2": 6.28}}, "rev-vdW-DF2": {"program": "VASP, shifted towards our DFT code", "charge": 0, "energy_eV": 3.92}, "agreement": {"on_the_sign": "they agree", "spread_eV": 0.06, "spread_as_percent_of_the_mean_size": 2}}, "explaining_quantities": {"about": "These are for the first supercell, and the charges that came out stable, except those whose energy is only an estimate. Each functional relaxes from the last one's structure, and stops once it's predicted to gain under 8 meV more (16 in r²SCAN, after its first step), so distances may be a few hundredths of an Å off its own minimum, or still the last one's. One k-point can split bonds that should be equal, by as much as 6% for a soft centre in a narrow gap, and so a splitting of that size doesn't show a real distortion. A guest's move off its site may be false too. Orbitals are Kohn–Sham ones at the supercell's one k-point, which misses the band edges, and count from that functional's own valence-band top with no correction for the cell's charge, so they aren't transition levels. The nearest atoms needn't all be bonded.", "host_band_edges_on_r²SCAN+rVV10's_structure_with_the_mean_potentials_aligned": {"r²SCAN+rVV10": {"valence_band_top_eV": 0.0, "conduction_band_bottom_eV": 1.24}, "HSE06": {"valence_band_top_eV": -0.19, "conduction_band_bottom_eV": 1.43}}, "host_static_permittivity_in_r²SCAN_principal_values": [16.8, 17.2, 20.9], "r²SCAN+rVV10": {"moments_and_shares": "within VASP's atomic spheres", "nearest_atoms_of_the_replaced_atom_Å": {"S": [2.42, 2.44], "Se": [2.54]}, "by_charge": {"+2": {"nearest_atoms_Å": {"S": [1.69, 1.71], "Se": [1.9]}, "guest_off_its_site_Å": 1.14, "largest_move_of_a_host_atom_Å": 0.67, "the_cell's_moment_μB": 0, "highest_filled_orbital": {"eV": -0.31, "percent_on_the_guest": 0}, "lowest_empty_orbital": {"eV": 0.6, "percent_on_the_guest": 31}}, "+1": {"nearest_atoms_Å": {"S": [1.74, 1.74], "Se": [1.94]}, "guest_off_its_site_Å": 1.07, "largest_move_of_a_host_atom_Å": 0.4, "the_cell's_moment_μB": 1, "moment_on_the_guest_μB": 0.33, "highest_filled_orbital": {"eV": 0.0, "percent_on_the_guest": 21}, "lowest_empty_orbital": {"eV": 0.93, "percent_on_the_guest": 29}}, "0": {"nearest_atoms_Å": {"S": [1.74, 1.74], "Se": [1.93]}, "guest_off_its_site_Å": 1.13, "largest_move_of_a_host_atom_Å": 0.44, "the_cell's_moment_μB": 0, "highest_filled_orbital": {"eV": 0.5, "percent_on_the_guest": 32}, "lowest_empty_orbital": {"eV": 1.35, "percent_on_the_guest": 0}}, "-1": {"nearest_atoms_Å": {"S": [1.71, 1.74], "Ge": [1.99]}, "guest_off_its_site_Å": 1.49, "largest_move_of_a_host_atom_Å": 1.01, "the_cell's_moment_μB": 1, "moment_on_the_guest_μB": 0.3, "highest_filled_orbital": {"eV": 0.27, "percent_on_the_guest": 26}, "lowest_empty_orbital": {"eV": 1.11, "percent_on_the_guest": 20}}, "-2": {"nearest_atoms_Å": {"S": [1.72, 1.73], "Ge": [1.94]}, "guest_off_its_site_Å": 1.37, "largest_move_of_a_host_atom_Å": 1.05, "the_cell's_moment_μB": 0, "highest_filled_orbital": {"eV": 0.74, "percent_on_the_guest": 26}, "lowest_empty_orbital": {"eV": 1.41, "percent_on_the_guest": 1}}}}, "HSE06": {"moments_and_shares": "Hirshfeld's and Voronoi's, in our DFT code", "nearest_atoms_of_the_replaced_atom_Å": {"S": [2.42, 2.43], "Se": [2.54]}, "by_charge": {"+2": {"nearest_atoms_Å": {"S": [1.69, 1.71], "Se": [1.89]}, "guest_off_its_site_Å": 1.13, "largest_move_of_a_host_atom_Å": 0.7, "the_cell's_moment_μB": 0, "highest_filled_orbital": {"eV": -0.31, "percent_on_the_guest": 0}, "lowest_empty_orbital": {"eV": 1.04, "percent_on_the_guest": 26}}, "+1": {"nearest_atoms_Å": {"S": [1.74, 1.74], "Se": [1.93]}, "guest_off_its_site_Å": 1.07, "largest_move_of_a_host_atom_Å": 0.4, "the_cell's_moment_μB": 1, "moment_on_the_guest_μB": 0.43, "highest_filled_orbital": {"eV": -0.02, "percent_on_the_guest": 19}, "lowest_empty_orbital": {"eV": 1.3, "percent_on_the_guest": 27}}, "0": {"nearest_atoms_Å": {"S": [1.74, 1.74], "Se": [1.92]}, "guest_off_its_site_Å": 1.12, "largest_move_of_a_host_atom_Å": 0.45, "the_cell's_moment_μB": 0, "highest_filled_orbital": {"eV": 0.53, "percent_on_the_guest": 30}, "lowest_empty_orbital": {"eV": 1.76, "percent_on_the_guest": 0}}, "-1": {"nearest_atoms_Å": {"S": [1.71, 1.73], "Ge": [1.99]}, "guest_off_its_site_Å": 1.49, "largest_move_of_a_host_atom_Å": 1.0, "the_cell's_moment_μB": 1, "moment_on_the_guest_μB": 0.4, "highest_filled_orbital": {"eV": 0.28, "percent_on_the_guest": 24}, "lowest_empty_orbital": {"eV": 1.51, "percent_on_the_guest": 19}}, "-2": {"nearest_atoms_Å": {"S": [1.72, 1.74], "Ge": [1.91]}, "guest_off_its_site_Å": 1.35, "largest_move_of_a_host_atom_Å": 1.04, "the_cell's_moment_μB": 0, "highest_filled_orbital": {"eV": 0.78, "percent_on_the_guest": 27}, "lowest_empty_orbital": {"eV": 1.82, "percent_on_the_guest": 0}}}}, "DD-RSH-CAM": {"moments_and_shares": "Hirshfeld's and Voronoi's, in our DFT code", "nearest_atoms_of_the_replaced_atom_Å": {"S": [2.42, 2.44], "Se": [2.54]}, "by_charge": {"+2": {"nearest_atoms_Å": {"S": [1.69, 1.71], "Se": [1.89]}, "guest_off_its_site_Å": 1.14, "largest_move_of_a_host_atom_Å": 0.7, "the_cell's_moment_μB": 0, "highest_filled_orbital": {"eV": -0.29, "percent_on_the_guest": 0}, "lowest_empty_orbital": {"eV": 1.07, "percent_on_the_guest": 25}}, "+1": {"nearest_atoms_Å": {"S": [1.74, 1.74], "Se": [1.93]}, "guest_off_its_site_Å": 1.07, "largest_move_of_a_host_atom_Å": 0.41, "the_cell's_moment_μB": 1, "moment_on_the_guest_μB": 0.43, "highest_filled_orbital": {"eV": -0.05, "percent_on_the_guest": 17}, "lowest_empty_orbital": {"eV": 1.32, "percent_on_the_guest": 26}}, "0": {"nearest_atoms_Å": {"S": [1.73, 1.74], "Se": [1.92]}, "guest_off_its_site_Å": 1.1, "largest_move_of_a_host_atom_Å": 0.46, "the_cell's_moment_μB": 0, "highest_filled_orbital": {"eV": 0.49, "percent_on_the_guest": 29}, "lowest_empty_orbital": {"eV": 1.71, "percent_on_the_guest": 0}}, "-1": {"nearest_atoms_Å": {"S": [1.71, 1.74], "Ge": [1.99]}, "guest_off_its_site_Å": 1.49, "largest_move_of_a_host_atom_Å": 1.0, "the_cell's_moment_μB": 1, "moment_on_the_guest_μB": 0.41, "highest_filled_orbital": {"eV": 0.25, "percent_on_the_guest": 23}, "lowest_empty_orbital": {"eV": 1.51, "percent_on_the_guest": 18}}, "-2": {"nearest_atoms_Å": {"S": [1.72, 1.73], "Ge": [1.92]}, "guest_off_its_site_Å": 1.36, "largest_move_of_a_host_atom_Å": 1.03, "the_cell's_moment_μB": 0, "highest_filled_orbital": {"eV": 0.74, "percent_on_the_guest": 26}, "lowest_empty_orbital": {"eV": 1.77, "percent_on_the_guest": 0}}}}}, "structure": {"host": {"relaxed_in": "r²SCAN+rVV10", "relaxed_by": "our DFT code", "cell": {"a": 5.773, "b": 5.773, "c": 11.269, "alpha": 101.96, "beta": 101.63, "gamma": 101.46}, "sites": [["Ge", "2i", 0.1141, 0.2519, 0.1172], ["Ge", "2i", 0.2436, 0.6238, 0.6297], ["Ge", "2i", 0.2426, 0.8629, 0.371], ["Ge", "2i", 0.3783, 0.2491, 0.8775], ["Se", "2i", 0.299, 0.2985, 0.3499], ["S", "2i", 0.1939, 0.2135, 0.657], ["S", "2i", 0.2077, 0.6946, 0.1495], ["S", "2i", 0.2966, 0.8087, 0.8512]], "starting_structure": "an ordered model of a disordered alloy, made by putting other elements into a structure from the Materials Project or the Crystallography Open Database and relaxing it with the learned potential PET-OMat"}, "defect_in_r²SCAN+rVV10": {"supercell_vectors_Å": [[2.353, -11.303, 0.0], [-11.546, -0.059, -0.001], [-3.515, 2.827, -10.665]], "the_16_nearest_atoms_from_the_guest_by_charge_Å": {"+2": [["S", -1.46, -0.65, 0.57], ["S", 0.95, -0.7, -1.24], ["Se", 0.34, 1.77, 0.61], ["Ge", -0.34, 2.67, -2.07], ["Ge", -2.73, -0.1, -2.24], ["Ge", -1.55, -3.19, 0.85], ["S", -2.63, 2.19, -1.46], ["Ge", 1.06, -3.25, -1.74], ["Ge", 3.51, -0.32, -1.61], ["Se", 1.55, -3.49, 0.77], ["Ge", 2.96, 2.41, 0.88], ["Ge", -2.96, 2.55, 1.02], ["S", 3.91, -0.72, 0.73], ["S", -1.28, -3.63, -1.47], ["S", 3.31, 2.07, -1.46], ["S", -0.82, 0.76, 4.06]], "+1": [["S", -1.58, -0.6, 0.42], ["S", 0.85, -0.61, -1.39], ["Se", 0.3, 1.82, 0.59], ["Ge", -2.59, -0.17, -1.99], ["Ge", -0.27, 2.65, -1.91], ["Ge", -1.58, -3.1, 0.85], ["Ge", 1.01, -3.12, -1.76], ["S", -2.62, 2.21, -1.48], ["Ge", 3.36, -0.27, -1.67], ["Se", 1.53, -3.42, 0.73], ["Ge", 2.9, 2.46, 0.88], ["S", 3.87, -0.67, 0.66], ["Ge", -2.98, 2.59, 0.94], ["S", -1.32, -3.55, -1.49], ["S", 3.24, 2.12, -1.48], ["S", -0.87, 0.83, 3.98]], "0": [["S", -1.56, -0.61, 0.47], ["S", 0.82, -0.59, -1.41], ["Se", 0.31, 1.79, 0.65], ["Ge", -2.52, -0.21, -1.76], ["Ge", -0.25, 2.61, -1.73], ["Ge", -1.57, -3.09, 0.94], ["S", -2.61, 2.18, -1.35], ["Ge", 1.07, -3.09, -1.67], ["Ge", 3.32, -0.32, -1.61], ["Se", 1.54, -3.41, 0.82], ["Ge", 2.89, 2.43, 0.96], ["S", 3.86, -0.68, 0.73], ["S", -1.29, -3.54, -1.41], ["Ge", -2.98, 2.59, 1.03], ["S", 3.24, 2.1, -1.4], ["Ge", -0.3, 0.38, -4.11]], "-1": [["S", -1.48, 0.81, 0.28], ["S", 1.02, 0.4, -1.35], ["Ge", -0.31, -1.8, 0.79], ["S", -0.8, -2.43, -1.62], ["Ge", -2.11, 1.08, -2.02], ["Ge", 1.48, -1.89, -2.1], ["Se", 2.14, -2.35, 0.36], ["Se", 0.71, 3.42, 0.54], ["Ge", 0.59, -1.17, 3.5], ["Ge", 3.65, 0.97, -1.69], ["Ge", 0.32, 3.76, -1.91], ["S", -0.43, 2.07, 3.79], ["Se", -3.81, -2.13, 0.54], ["S", -2.15, 3.48, -1.75], ["S", 4.39, 0.53, 0.54], ["Ge", -2.44, 3.75, 0.65]], "-2": [["S", 0.99, 0.34, -1.37], ["S", -1.51, 0.82, 0.2], ["Ge", -0.33, -1.76, 0.74], ["Ge", -2.14, 0.97, -2.07], ["S", -0.87, -2.49, -1.76], ["Se", 2.08, -2.41, 0.2], ["Ge", 1.36, -1.92, -2.26], ["Se", 0.68, 3.38, 0.45], ["Ge", 0.53, -1.21, 3.4], ["Ge", 3.55, 0.88, -1.8], ["Ge", 0.27, 3.67, -2.0], ["S", -0.46, 1.98, 3.71], ["S", 4.38, 0.45, 0.42], ["S", -2.2, 3.4, -1.85], ["Ge", -2.45, 3.68, 0.56], ["Se", -3.87, -2.2, 0.41]]}}}, "notes": {"on all the methods": ["Charges from +2 to −2 were calculated, in a supercell of 64 atoms whose images lie 11.5 Å apart. There, at one mean-value k-point, away from Γ, VASP relaxed 126 defect structures with PBEsol, and then, with r²SCAN+rVV10, the best at each charge that the defect held. A relaxation stops, often at its first step in the second functional, once it is predicted to gain under 4 meV more in the first or 8 meV in the second (16 after its first step), and that gain is counted. One that runs out of steps may have up to 50 meV left. The size correction (after Kumagai and Oba) uses a static permittivity of 17 to 21 by axis. Of the structures in PBEsol, 52 began from random distortions on the reported site, at charges of +2, +1, 0, −1 and −2, and ten of these came to no usable end. Where PBEsol left other forms near the best there, the lowest few were relaxed in r²SCAN+rVV10 too. Last, seven in PBEsol began from the best structure of a nearby charge. That stage, with its finds carried to nearby charges, lowered the first supercell's own state by 0.23 eV at −1 and 0.08 eV at −2. Each of three sites of Ge had its own search through the charges. The numbers here are for the site Ge3, on which the defect costs least in r²SCAN+rVV10, to within 0.1 eV, in mid-gap. Of the four sites that Ge has, only three were calculated.", "The levels on the other sites are only for information, and are from r²SCAN+rVV10's energies in the first supercell, counted from HSE06's valence-band top. On Ge1 it costs 0.11 eV more in mid-gap, and has (+2/+1) at 0.21 eV; (+1/0) at 0.75 eV; (0/−2) at 0.91 eV. On Ge4 it costs 0.06 eV less in mid-gap, and has (+2/+1) at 0.25 eV; (+1/−1) at 0.74 eV; (−1/−2) at 1.30 eV.", "An electron that might trap itself beside it wasn't sought.", "Only the nearest neighbours are listed, so longer bonds may be left out.", "An element's sites are numbered in the order in which the structure lists them.", "Every value leaves out spin–orbit coupling, which in r²SCAN+rVV10 hardly changes the host's gap.", "The host was relaxed with its symmetry kept. On a coarser k-mesh that both codes took, VASP's gap with the supercell's PAW files differs from our DFT code's in HSE06 by +0.005 eV (+0.3%), and in DD-RSH-CAM by +0.045 eV (+2.9%). The conduction-band bottom is set by our DFT code's gap, so depths below it from VASP's cells would change by as much against VASP's own.", "DD-RSH-CAM's share of exact exchange comes from the electronic permittivity in r²SCAN, and wasn't made self-consistent. Fitted to the screening in the random-phase approximation on r²SCAN's bands, its inverse range is 1.26 Å⁻¹.", "The search can still miss a lower structure. In 91 settled defects of a random sample, twelve further random starting structures at each charge that they held lowered the least energy at some Fermi level by over 0.1 eV in 11, in r²SCAN's first supercell. The median of those falls was 0.4 eV (17% of the gap), and the largest 1.9 eV. Counting unstable charges too, 27 of 424 states fell by over 0.1 eV. This record's values include no such further random structures.", "At a charge of −1 and −2, the stage with random starts replaced the search's earlier state, for a gain of under 0.5 eV. That earlier state didn't go on to any larger supercell or hybrid, where it could be the lower. ", "To scale any error here, 0.1 eV is 6.2% of this crystal's gap in HSE06. The tests and other runs of ours that the methods' notes cite mostly used earlier builds of the programs."], "on r²SCAN+rVV10": ["Aligned by the mean electrostatic potential, HSE06's valence-band top lies 0.19 eV below r²SCAN+rVV10's, and its conduction-band bottom 0.19 eV above r²SCAN+rVV10's, whose gap is 1.24 eV with the supercell's settings. Unless it is said below, a deep level stays put while those edges move, so its depth changes by that edge's shift.", "With r²SCAN+rVV10, VASP also relaxed the states that are stable or nearly so in a larger supercell, of 144 atoms whose images lie 15.3 Å apart, and corrected them likewise. That changed their energies by −0.08 eV at +2, −0.03 eV at +1, −0.02 eV at +1 with the hole trapped, −0.02 eV at +1 with the hole trapped in another way, −0.11 eV at 0, +0.03 eV at −1 and −0.05 eV at −2. In that cell they and the perfect crystal were last relaxed with four k-points in place of one, which by itself changed their energies by up to 0.04 eV, except that a state with a trapped or a widely spread carrier kept one, and takes that change from a state without it. The results include those changes, while the structures and the relaxation that follows a capture are the first cell's. Any other charge takes the change of the nearest one that was repeated without a trapped carrier. Counting from the valence-band top, the first cell alone gave (+2/+1) at 0.21 eV; (+1/−1) at 0.81 eV; (−1/−2) at 1.34 eV. A still larger cell might move (0/−1) and the formation energy by up to as much again, either way.", "At a charge of 0, it has 2 S at 1.74 Å and 1 Se at 1.93 Å, where Ge had 2 S at 2.42 Å and 1 Se at 2.54 Å, and lies 1.1 Å off the site. At a charge of −1, with one unpaired electron and 49% of the atoms' spin on one C, it has 2 S at 1.71 to 1.74 Å and 1 Ge at 1.99 Å, where Ge had 2 S at 2.42 Å and 1 Se at 2.54 Å (of which 1 Se is now 3.54 Å away), and lies 1.5 Å off the site, and one Ge atom has moved 1.0 Å off its site. At a charge of +1, with one unpaired electron and 61% of the atoms' spin on one C, it has 2 S at 1.74 Å and 1 Se at 1.94 Å, where Ge had 2 S at 2.42 Å and 1 Se at 2.54 Å, and lies 1.1 Å off the site. At a charge of +2, it has 2 S at 1.70 Å and 1 Se at 1.90 Å, where Ge had 2 S at 2.42 Å and 1 Se at 2.54 Å, and lies 1.1 Å off the site. At a charge of −2, it has 2 S at 1.72 Å and 1 Ge at 1.94 Å, where Ge had 2 S at 2.42 Å and 1 Se at 2.54 Å (of which 1 Se is now 3.47 Å away), and lies 1.4 Å off the site, and one Ge atom has moved 1.0 Å towards the defect's site.", "These energies put the crystal 27 meV per atom above its competing phases of other formulas, which is within the functional's error, so it is taken as level with them, which narrows the chemical potentials' range or fixes them.", "At a charge of +1 the defect can capture an electron from the conduction-band bottom, which frees 0.88 eV. The atoms then move, by 2.8 amu^½ Å in mass-weighted distance, and give 0.21 eV to phonons. Of that relaxation, 0.06 eV is the correction for the cell's size, mostly for the ions' polarisation beyond it. The motion and its forces are only those within the cell. By the forces that set off that motion, the phonons' mean energy is 27 meV. Any error in HSE06's gap passes into these energies. In our tests of an earlier version of this method in GaN, emission peaks were 0.15 to 0.9 eV too low, or 4 to 26% of its gap. In r²SCAN+rVV10 a larger supercell with four k-points makes the relaxation energy 33% higher. Neither cell's value is known to be right. This capture's own is the first cell's, so it and the distance, Huang–Rhys factor, barrier and emission that go with it can't be trusted. The zero-phonon line doesn't depend on it.", "That near the valence-band top, and at so high a charge, (+2/+1) may not lie in the gap at all, given the error of the correction for the cell's size.", "The charge 0 is stable by only 0.10 eV, which is within this method's error, so it may not be stable at all.", "The chemical potentials rest on energies at 0 K in r²SCAN+rVV10, by our DFT code, of the elements, the host and any competing phases, each relaxed within its symmetry and searched for lower magnetic states in small cells. Those phases were picked from lists of known and predicted crystals by earlier calculations and learned potentials' estimates, so one may have been missed. Unmeasured cells that seem to be only the host with a little of the guest weren't counted."], "on HSE06": ["Our DFT code then relaxed the perfect cell and six of the defect's structures in HSE06, on the same lattice but without dispersion forces. The perfect cell's atoms moved by up to 0.02 Å, which gained 0.02 eV, and the defect's structures were given the same moves beforehand. The valence-band top and the gap of 1.64 eV are HSE06's by our DFT code for the crystal's own cell, whose atoms were relaxed likewise, but on a k-mesh and with its symmetry kept. That widened the gap by 0.02 eV.", "At each structure's end our DFT code searched for a lower electronic state, with the net spin free. The atoms were held in that search, so it can miss a state that is lower only once they have moved. For the states that count it found none more than 0.03 eV lower.", "With r²SCAN+rVV10, VASP also relaxed the states that are stable or nearly so in a larger supercell, of 144 atoms whose images lie 15.3 Å apart, and corrected them likewise. That changed their energies by −0.08 eV at +2, −0.03 eV at +1, −0.11 eV at 0, +0.03 eV at −1 and −0.05 eV at −2. In that cell they and the perfect crystal were last relaxed with four k-points in place of one, which by itself changed their energies by up to 0.04 eV, except that a state with a trapped or a widely spread carrier kept one, and takes that change from a state without it. HSE06 wasn't run in that cell, and its energies at those charges are given the same changes. A still larger cell might move a level by up to as much again, either way. Any other charge takes the change of the nearest one that was repeated without a trapped carrier. Where its own hole is spread and not trapped, that state takes the change of the one without it.", "As the Fermi level rises through the gap, the defect's charge goes from +2 to +1, then 0, then −1, then −2. (+2/+1) lies 0.31 eV above the valence-band top and 1.32 eV below the conduction-band bottom. (+1/0) lies 0.77 eV above the valence-band top and 0.86 eV below the conduction-band bottom. (0/−1) lies 1.05 eV above the valence-band top and 0.58 eV below the conduction-band bottom. (−1/−2) lies 1.34 eV above the valence-band top and 0.30 eV below the conduction-band bottom.", "Counting from the valence-band top, the study from r²SCAN+rVV10's energies, in HSE06's gap of 1.62 eV on r²SCAN's structure, has (+2/+1) at 0.26 eV; (+1/0) at 0.73 eV; (0/−1) at 0.94 eV; (−1/−2) at 1.26 eV.", "At a charge of 0, it has 2 S at 1.74 Å and 1 Se at 1.92 Å, where Ge had 2 S at 2.42 Å and 1 Se at 2.54 Å, and lies 1.1 Å off the site. At a charge of +1, with one unpaired electron and 43% of the atoms' spin on one C, it has 2 S at 1.74 Å and 1 Se at 1.93 Å, where Ge had 2 S at 2.42 Å and 1 Se at 2.54 Å, and lies 1.1 Å off the site. At a charge of −1, with one unpaired electron and 40% of the atoms' spin on one C, it has 2 S at 1.71 to 1.73 Å and 1 Ge at 1.99 Å, where Ge had 2 S at 2.42 Å and 1 Se at 2.54 Å (of which 1 Se is now 3.55 Å away), and lies 1.5 Å off the site, and one Ge atom has moved 1.0 Å off its site. At a charge of +2, it has 2 S at 1.70 Å and 1 Se at 1.89 Å, where Ge had 2 S at 2.42 Å and 1 Se at 2.54 Å, and lies 1.1 Å off the site, and one Ge atom has moved 0.7 Å away from the defect's site. At a charge of −2, it has 2 S at 1.73 Å and 1 Ge at 1.91 Å, where Ge had 2 S at 2.42 Å and 1 Se at 2.54 Å (of which 1 Se is now 3.47 Å away), and lies 1.4 Å off the site, and one Ge atom has moved 1.0 Å towards the defect's site.", "The defect's own relaxation in HSE06 gained 0.03 eV at +2, 0.02 eV at +1, 0.02 eV at 0, 0.02 eV at −1 and 0.04 eV at −2.", "At a charge of +1 the defect can capture an electron from the conduction-band bottom, which frees 0.86 eV. The atoms then move, by 2.7 amu^½ Å in mass-weighted distance, and give 0.23 eV to phonons. Of that relaxation, 0.06 eV is the correction for the cell's size, mostly for the ions' polarisation beyond it. The motion and its forces are only those within the cell. By the forces that set off that motion, the phonons' mean energy is 26 meV. Any error in HSE06's gap passes into these energies. This hybrid's light, as it's calculated here, wasn't checked against measurement. In r²SCAN+rVV10 a larger supercell with four k-points makes the relaxation energy 33% higher. Neither cell's value is known to be right. This capture's own is the first cell's, so it and the distance, Huang–Rhys factor, barrier and emission that go with it can't be trusted. The zero-phonon line doesn't depend on it."], "on DD-RSH-CAM": ["Our DFT code then relaxed the perfect cell and six of the defect's structures in DD-RSH-CAM, on the same lattice but without dispersion forces. The perfect cell's atoms moved by up to 0.01 Å, which gained 0.01 eV, and the defect's structures were given the same moves beforehand. The valence-band top and the gap of 1.57 eV are DD-RSH-CAM's by our DFT code for the crystal's own cell, whose atoms were relaxed likewise, but on a k-mesh and with its symmetry kept. That widened the gap by 0.01 eV. DD-RSH-CAM's share of exact exchange falls from 100% at short range to 9% at long range, which is the inverse of the crystal's electronic permittivity, and is half way between at 0.4 Å.", "At each structure's end our DFT code searched for a lower electronic state, with the net spin free. The atoms were held in that search, so it can miss a state that is lower only once they have moved. For the states that count it found none more than 0.03 eV lower.", "With r²SCAN+rVV10, VASP also relaxed the states that are stable or nearly so in a larger supercell, of 144 atoms whose images lie 15.3 Å apart, and corrected them likewise. That changed their energies by −0.08 eV at +2, −0.03 eV at +1, −0.11 eV at 0, +0.03 eV at −1 and −0.05 eV at −2. In that cell they and the perfect crystal were last relaxed with four k-points in place of one, which by itself changed their energies by up to 0.04 eV, except that a state with a trapped or a widely spread carrier kept one, and takes that change from a state without it. DD-RSH-CAM wasn't run in that cell, and its energies at those charges are given the same changes. A still larger cell might move a level by up to as much again, either way. Any other charge takes the change of the nearest one that was repeated without a trapped carrier. Where its own hole is spread and not trapped, that state takes the change of the one without it.", "As the Fermi level rises through the gap, the defect's charge goes from +2 to +1, then 0, then −1, then −2. (+2/+1) lies 0.34 eV above the valence-band top and 1.24 eV below the conduction-band bottom. (+1/0) lies 0.77 eV above the valence-band top and 0.80 eV below the conduction-band bottom. (0/−1) lies 1.03 eV above the valence-band top and 0.54 eV below the conduction-band bottom. (−1/−2) lies 1.32 eV above the valence-band top and 0.25 eV below the conduction-band bottom.", "Counting from the valence-band top, the study from r²SCAN+rVV10's energies, in HSE06's gap of 1.6 eV, has (+2/+1) at 0.26 eV; (+1/0) at 0.73 eV; (0/−1) at 0.94 eV; (−1/−2) at 1.26 eV. That puts (+2/+1) 1.36 eV, (+1/0) 0.88 eV, (0/−1) 0.68 eV and (−1/−2) 0.36 eV below HSE06's conduction-band bottom.", "At a charge of 0, it has 2 S at 1.73 Å and 1 Se at 1.92 Å, where Ge had 2 S at 2.42 Å and 1 Se at 2.54 Å, and lies 1.1 Å off the site. At a charge of +1, with one unpaired electron and 43% of the atoms' spin on one C, it has 2 S at 1.74 Å and 1 Se at 1.93 Å, where Ge had 2 S at 2.42 Å and 1 Se at 2.54 Å, and lies 1.1 Å off the site. At a charge of −1, with one unpaired electron and 41% of the atoms' spin on one C, it has 2 S at 1.71 to 1.74 Å and 1 Ge at 1.99 Å, where Ge had 2 S at 2.42 Å and 1 Se at 2.54 Å (of which 1 Se is now 3.55 Å away), and lies 1.5 Å off the site, and one Ge atom has moved 1.0 Å off its site. At a charge of +2, it has 2 S at 1.70 Å and 1 Se at 1.89 Å, where Ge had 2 S at 2.42 Å and 1 Se at 2.54 Å, and lies 1.1 Å off the site, and one Ge atom has moved 0.7 Å away from the defect's site. At a charge of −2, it has 2 S at 1.73 Å and 1 Ge at 1.92 Å, where Ge had 2 S at 2.42 Å and 1 Se at 2.54 Å (of which 1 Se is now 3.47 Å away), and lies 1.4 Å off the site, and one Ge atom has moved 1.0 Å towards the defect's site.", "The defect's own relaxation in DD-RSH-CAM gained 0.03 eV at +2, 0.02 eV at +1, 0.03 eV at 0, 0.02 eV at −1 and 0.03 eV at −2.", "At a charge of +1 the defect can capture an electron from the conduction-band bottom, which frees 0.80 eV. The atoms then move, by 2.6 amu^½ Å in mass-weighted distance, and give 0.22 eV to phonons. Of that relaxation, 0.06 eV is the correction for the cell's size, mostly for the ions' polarisation beyond it. The motion and its forces are only those within the cell. By the forces that set off that motion, the phonons' mean energy is 24 meV. Any error in DD-RSH-CAM's gap passes into these energies. This hybrid's light, as it's calculated here, wasn't checked against measurement. In r²SCAN+rVV10 a larger supercell with four k-points makes the relaxation energy 33% higher. Neither cell's value is known to be right. This capture's own is the first cell's, so it and the distance, Huang–Rhys factor, barrier and emission that go with it can't be trusted. The zero-phonon line doesn't depend on it.", "That near the conduction-band bottom, and at so high a charge, (−1/−2) may not lie in the gap at all, given the error of the correction for the cell's size."]}, "run_times": ["HSE06 single point, with a search for lower states, in our DFT code, 2 runs (64 atoms): 175 to 303 s each on 8 vCPUs (AMD EPYC).", "HSE06 relaxation, with a search for lower states, in our DFT code, 7 runs (64 atoms): 370 to 1,348 s each on 8 vCPUs (AMD EPYC, Intel Xeon).", "HSE06 band edges of the host in our DFT code, 2 runs (16 atoms): 74 to 84 s each on 16 vCPUs (Intel Xeon).", "HSE06 relaxation of the host's own cell in our DFT code (16 atoms): 64 s on 8 vCPUs (Intel Xeon).", "DD-RSH-CAM single point, with a search for lower states, in our DFT code, 2 runs (64 atoms): 651 to 685 s each on 8 vCPUs (Intel Xeon).", "DD-RSH-CAM relaxation, with a search for lower states, in our DFT code, 7 runs (64 atoms): 283 to 960 s each on 8 vCPUs (AMD EPYC, Intel Xeon).", "DD-RSH-CAM band edges of the host in our DFT code, 2 runs (16 atoms): 119 to 123 s each on 16 vCPUs (Intel Xeon).", "DD-RSH-CAM relaxation of the host's own cell in our DFT code (16 atoms): 215 s on 8 vCPUs (Intel Xeon).", "HSE06 single point of a reference in our DFT code, 2 runs (2 to 4 atoms): 16 to 22 s each on 8 vCPUs (AMD EPYC).", "r²SCAN+rVV10 single point, with a search for lower states, in our DFT code, 6 runs (64 atoms): 72 to 228 s each on 8 vCPUs (AMD EPYC, Intel Xeon).", "r²SCAN+rVV10 single point of a reference in our DFT code, 2 runs (2 to 4 atoms): 3 to 10 s each on 8 vCPUs (AMD EPYC, Intel Xeon).", "G₀W₀ of the host in our DFT code (16 atoms): 107 s on 16 vCPUs (Intel Xeon).", "G₀W₀ of a doped supercell in our DFT code, 3 runs (64 atoms): 79 to 184 s each on 16 vCPUs (AMD EPYC, Intel Xeon)."]}